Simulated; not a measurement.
{"formula": "NaTlGeF6", "space_group": "P312", "property": "spin–orbit splittings at the band edges", "method": {"name": "r²SCAN with spin–orbit coupling", "program": "dft", "known_error": "In our tests on 11 semiconductors with no atom heavier than tellurium, r²SCAN's split-off energies were typically 5% under the measured ones (in Carrier and Wei, arXiv:cond-mat/0403409), while its gaps are usually too narrow, and its spin splittings have had only one test against measurement (Sakano et al., arXiv:1205.3005)."}, "notes": ["The bands, and so the gap, were made self-consistent with spin–orbit coupling, with no atom moved.", "Coordinates of k are in the reciprocal axes of the conventional cell.", "The remaining notes are on the crystal's structure and ground state.", "Without spin–orbit coupling, the gap in r²SCAN of a halide of Tl or Pb is typically about 10% too narrow.", "With spin–orbit coupling a gap in r²SCAN is usually too narrow, so it needn't be nearer the real one than the gap without."], "structure": {"cell": {"a": 5.599, "c": 5.691}, "sites": [["Na", "1a", 0, 0, 0], ["Tl", "1d", "1/3", "2/3", 0.5], ["Ge", "1e", "2/3", "1/3", 0], ["F", "6l", 0.3961, 0.0746, 0.8184]], "relaxed_in": "r²SCAN", "starting_structure": "a calculated one from the Alexandria database"}, "values": {"r²SCAN_gap_without_the_coupling_eV": 5.52, "r²SCAN_gap_with_the_coupling_eV": 5.33, "valence_top_at": "near k = (0.33, 0.33, 0.19)", "conduction_bottom_at": "near k = (0.02, 0, 0.5)", "valence_spin_splitting_meV": 2, "conduction_spin_splitting_meV": 11, "conduction_spin_splitting_coefficient_α_eV_Å": 0.2}, "ground_state": {"method": "r²SCAN", "program": "dft", "energy_above_hull_meV_per_atom": 25, "magnetic_order": "none"}, "notes_on_the_results": {"notes": ["Without the coupling, neither edge is a threefold level that lies clear of the other bands, so no split-off energy is given.", "Spins at the valence edge: the band's two branches lie 1.9 meV apart. The edge is a valley away from the k-points at which time reversal makes them meet, so it has no linear coefficient.", "Spins at the conduction edge: the band's two branches lie 11 meV apart. The edge lies 0.027 Å⁻¹ from A, where time reversal makes them meet, and 1.9 meV lower than the band there. Near A they part by 2αk, with a linear coefficient α of 0.20 eV Å across [0 0 1] and next to nothing along it. The spins point towards the point or away from it, in a radial pattern, one way where k lies along [0 0 1] and the other way where it lies across that. Their component along any one axis makes up at most 50% of their squared length, with each direction of k weighted by its splitting squared. Rashba's pattern makes up 0% of the spins' squared length, with the same weights."]}, "run_times": {"this_property": ["r²SCAN+SOC single point with band energies (9 atoms, 4×4×4 k-mesh, with a search for the band edges over many further k-points): 15 s on 16 vCPUs (Intel Xeon)."]}}